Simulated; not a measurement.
{"formula": "Sc4PtIn3", "space_group": "P4/mmm", "property": "magnetic ordering temperature, exchange couplings and magnons", "method": {"name": "r²SCAN linear response, with a classical Monte Carlo", "program": "The DFT code and UppASD 6.0.2"}, "notes": ["The spins are turned slightly, with all the electrons free to relax, and the energy is mapped on E = −Σ J e·e over pairs of unit vectors, so a positive J favours parallel spins.", "The Curie–Weiss temperature is much rougher than an ordering temperature, and can have the wrong sign where couplings compete.", "A coupling's neighbours are the number of such pairs that an atom of its first site has, on average.", "An element's sites are numbered as they come in the structure.", "The values leave out spin–orbit coupling.", "The remaining notes are on the crystal's structure and ground state.", "r²SCAN can give a metal moments that are too large, or that the real one lacks, and can choose the wrong order."], "caution": "Some of these results are doubtful; see the notes after them.", "structure": {"cell": {"a": 3.254, "c": 16.111}, "sites": [["Sc", "2g", 0, 0, 0.101], ["Sc", "2g", 0, 0, 0.3671], ["Pt", "1c", 0.5, 0.5, 0], ["In", "1d", 0.5, 0.5, 0.5], ["In", "2h", 0.5, 0.5, 0.2358]], "relaxed_in": "r²SCAN", "starting_structure": "a calculated one from the Alexandria database"}, "values": {"neel_temperature_K": 172, "mean_field_temperature_K": 277, "curie_weiss_temperature_K": 253, "model_keeps_the_order": true, "magnon_bandwidth_meV": 682, "fastest_magnon_speed_km_per_s": 27, "mean_spins_with_what_they_induce_μB": {"Sc2": 0.43}, "chief_couplings": [{"pair": "Sc2–Sc2", "distance_Å": 3.25, "neighbours": 4, "spins": "parallel", "J_meV": 17.5}, {"pair": "Sc2–Sc2", "distance_Å": 4.28, "neighbours": 1, "spins": "opposed", "J_meV": 3.7}, {"pair": "Sc2–Sc2", "distance_Å": 4.6, "neighbours": 4, "spins": "parallel", "J_meV": -3.5}, {"pair": "Sc2–Sc2", "distance_Å": 5.38, "neighbours": 4, "spins": "opposed", "J_meV": -1.7}, {"pair": "Sc2–Sc2", "distance_Å": 6.29, "neighbours": 4, "spins": "opposed", "J_meV": -1.0}, {"pair": "Sc2–Sc2", "distance_Å": 6.51, "neighbours": 4, "spins": "parallel", "J_meV": 3.0}, {"pair": "Sc2–Sc2", "distance_Å": 12.27, "neighbours": 4, "spins": "parallel", "J_meV": 0.2}]}, "ground_state": {"method": "r²SCAN", "program": "dft", "energy_above_hull_meV_per_atom": 42, "magnetic_order": "antiferromagnetic", "kind_of_order_is_decided_in_this_method": false}, "notes_on_the_results": {"notes": ["In this calculation it is a metal.", "All of one atom's couplings add up to: Sc2 +71.7 meV. In such a sum each counts as positive where it favours this order. The model fades them out between 12 and 24 Å, and each sum is of the faded ones, though the chief couplings are given whole. In the model, parallel spins lie 3.1 meV per spin above this order, with the structure held.", "In the model this order is stable against every small turn, so no spiral, canting or other order lies lower.", "Moments this small change their size as they turn, which the model leaves out, so the temperatures may be wrong by a factor of two or more.", "The magnons are from linear spin-wave theory without anisotropy. The long waves' speed in the slowest direction couldn't be settled. The higher magnons would be broadened by the electrons' spin flips. The model holds these small moments at a fixed size, so its magnons may be far off.", "The response is on a k-mesh of 242 points, with a smearing of 0.1 eV.", "A metal's distant couplings converge slowly. In our test on 142 metals of up to 16 atoms, by the force theorem, a k-mesh 1.5 times as fine, with the couplings faded out by 36 Å, changed the mean-field temperature by a median 1%. It changed those stiffnesses and magnon speeds that we would give as values by a median 3%, and one in ten by over 14%, and it reversed the order's stability against small turns in 9 of the metals.", "The remaining notes are on the crystal's structure and ground state.", "The magnetic order is undecided, since the lowest states are too close to rank with confidence."]}, "run_times": {"this_property": ["r²SCAN single point (16 atoms, 64 k-points, spin-polarised, light settings): 14 s on 4 vCPUs (AMD EPYC).", "r²SCAN single point with exchange couplings (16 atoms, 242 k-points, spin-polarised): 10 min on 16 vCPUs (Intel Xeon).", "UppASD, classical Heisenberg Monte Carlo temperature scan with the model's ground state and spin waves (4 spins and 1,442 couplings per cell, supercells of some thousands of spins): 25 min on 2 vCPUs (AMD EPYC).", "Together these used 3.6 vCPU-hours."]}}